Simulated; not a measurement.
{"formula": "Rb4NpPu3O8", "space_group": "R-3m", "property": "a calculation that gave no result", "of": {"calculation": "a vacancy", "settings": {"element": "O"}}, "method": {"name": "a vacancy, for the crystal as relaxed in r²SCAN", "program": "dft"}, "notes": ["The remaining notes are on the crystal's structure and ground state.", "A partly filled 5f shell has several states in r²SCAN, and a calculation can end in one that is up to 0.1 eV per atom above the lowest, with another gap and another ranking of the magnetic orders.", "The ground state's moments on neptunium and plutonium are the spins alone, without the orbital moments that spin–orbit coupling brings. The real moments on neptunium and plutonium, and their order, may be quite different, or they may vanish.", "r²SCAN puts the filled 5f levels of neptunium and plutonium too high and the empty ones too low, so the real gap may be much wider than r²SCAN's, as it was by 1.5 to 2 eV in our tests of three dioxides.", "With spin–orbit coupling a gap in r²SCAN is usually too narrow, so it needn't be nearer the real one than the gap without.", "r²SCAN can choose the wrong magnetic order, or give one to a crystal that really has none."], "caution": "The crystal's structure or ground state is in some doubt; see the notes after the results.", "structure": {"cell": {"a": 7.248, "c": 19.542}, "sites": [["Rb", "3a", 0, 0, 0], ["Rb", "9e", 0.5, 0, 0], ["Np", "3b", 0, 0, 0.5], ["Pu", "9d", 0.5, 0, 0.5], ["O", "6c", 0, 0, 0.2257], ["O", "18h", 0.1667, 0.8333, 0.5601]], "relaxed_in": "r²SCAN", "starting_structure": "a calculated one from the Alexandria database"}, "ground_state": {"method": "r²SCAN", "program": "dft", "energy_above_hull_meV_per_atom": 42, "magnetic_order": "antiferromagnetic"}, "notes_on_the_results": {"notes": ["The calculation didn't finish.", "The remaining notes are on the crystal's structure and ground state.", "Against the structure on which the magnetic orders were first compared, the lowest one's relaxation shifts atoms by up to 0.07 Å.", "The ground state's band edges weren't searched for again with spin–orbit coupling, so its gap with that may be too wide."]}, "run_times": {"this_calculation": ["The learned potential PET-OMat, relaxations of a supercell with a vacancy (95 atoms, 4 defect positions): 50 s on 16 vCPUs (AMD EPYC).", "r²SCAN relaxation in a fixed cell, with its SCF unconverged, 4 runs (95 atoms, 8 k-points, spin-polarised): 29 to 34 min each on 16 vCPUs, summing to 2.1 h.", "r²SCAN relaxation in a fixed cell, unfinished, 4 runs (95 atoms, 8 k-points, spin-polarised): 5.0 h each on 32 vCPUs (Intel Xeon), summing to 20 h.", "r²SCAN single point, 2 runs (32 atoms, spin-polarised): 4.0 min (81 k-points) and 5.9 min (24 k-points) on 16 vCPUs.", "r²SCAN single point, with its SCF unconverged (32 atoms, 24 k-points, spin-polarised): 14 min on 4 vCPUs (Intel Xeon).", "Together these used 677 vCPU-hours."]}}